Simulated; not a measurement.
{"series": "Wet etching of SiF₃–SiH₂SiH₃, with 3 further water molecules", "what_changes": "the etchant", "about": "These values are gathered from the members' own records, and the series may have further members that aren't given here. A pair of members is compared in the methods that have both. The methods disagree on it if two put it in opposite orders, each by more than any stated margin, and it's otherwise too close to tell if one is within that margin. Signs are counted likewise. A percentage is null where the mean size is within the margin. Agreement between methods doesn't show that they're right.", "quantities": [{"quantity": "the free-energy barrier at 25 °C, in kJ/mol, as the largest rise from the separate reactants, their complex or an intermediate", "methods_and_checks": ["Each cluster is a free molecule, whose name gives the bond that breaks after a dash, or as atoms 1 and 2 of its SMILES, and one step's rate isn't a film's etch rate. The functionals' values are def2-TZVPD single points by PySCF 2.15.1, in SMD water unless another continuum is named, on B3LYP-D4's structures, which a learned potential proposed, and with B3LYP-D4's vibrations. Any CCSD(T) is Psi4 1.11's DLPNO, with MP2's correction to the basis limit and ωB97M-V's solvation. The separate reactants are the cluster alone, and the etchant with its waters, each at 1 mol/L but for water, which is pure. Every method's barrier is along the path whose top is the lowest found by ωB97M-V, though it may start from a minimum beside that path, and every method's highest free energy is on that same path, which needn't be the lowest by the other methods. These calculations missed their check against measurements. ωB97M-V's barriers are 13 kJ/mol (17%) off on average for molecules in water, and order 49 of 53 clearly different pairs rightly, but its differences are about as far off as the measured ones are large. Against films' etch rates it's 27 kJ/mol (30%) off for Si, Ge and their compounds, and 44 (54%) too low for metals' oxides. It orders only 24 of 35 clear pairs of films rightly, and wrongly makes nitride faster than silica in dilute HF, and Ge slower than Si in H₂O₂.", {"for": ["OH⁻"], "about": "Water's own path also runs in such a bath, so a barrier above water's doesn't mean that this etchant slows the step."}, {"for": ["H₂O₂, as an oxidant", "peracetic acid, as an oxidant"], "about": "In our oxidations by peroxides, ωB97M-V is on average 14 kJ/mol (about 12% of the barrier) above CCSD(T) at 100 highest saddles whose O–O is over 1.7 Å, by up to 49, but on average level with it at 292 shorter ones. So a barrier with a long O–O is probably too high, and its choice between two mechanisms with unlike O–O lengths is unreliable."}, {"for": ["H₂O₂, as an oxidant", "peracetic acid, as an oxidant"], "about": "The products' complex is the lowest oxidised form that was found, which may lie further steps beyond the last saddle."}], "members": [{"member": "water", "note": "Associative.", "ωB97M-V": 86.1, "PBE0-D3(BJ)": 83.6, "r²SCAN-D4": 74.8, "LC-ωPBE-D3(BJ)": 100.8, "CCSD(T)": 101.1, "ωB97M-V in C-PCM": 101.6}, {"member": "OH⁻", "note": "Associative.", "ωB97M-V": 61.6, "PBE0-D3(BJ)": 62.4, "r²SCAN-D4": 59.4, "LC-ωPBE-D3(BJ)": 81.5, "CCSD(T)": 63.6, "ωB97M-V in C-PCM": 59.6}, {"member": "HF", "note": "Associative. Its record lists a doubt.", "ωB97M-V": 92.3, "PBE0-D3(BJ)": 94.8, "r²SCAN-D4": 84.5, "LC-ωPBE-D3(BJ)": 111.9, "CCSD(T)": 99.1, "ωB97M-V in C-PCM": 104.2}, {"member": "F⁻", "note": "Associative.", "ωB97M-V": 68.6, "PBE0-D3(BJ)": 71.2, "r²SCAN-D4": 62.3, "LC-ωPBE-D3(BJ)": 88.1, "CCSD(T)": 75.9, "ωB97M-V in C-PCM": 63.7}, {"member": "HF₂⁻", "note": "Associative.", "ωB97M-V": 52.2, "PBE0-D3(BJ)": 60.0, "r²SCAN-D4": 46.1, "LC-ωPBE-D3(BJ)": 74.5, "CCSD(T)": 61.6, "ωB97M-V in C-PCM": 58.8}, {"member": "H₂O₂, as an oxidant", "note": "Oxidation in several steps.", "ωB97M-V": 58.5, "PBE0-D3(BJ)": 45.1, "r²SCAN-D4": 25.2, "LC-ωPBE-D3(BJ)": 75.9, "CCSD(T)": 61.0, "ωB97M-V in C-PCM": 68.8}, {"member": "peracetic acid, as an oxidant", "note": "Oxidation in several steps.", "ωB97M-V": 47.3, "PBE0-D3(BJ)": 34.7, "r²SCAN-D4": 23.5, "LC-ωPBE-D3(BJ)": 63.0, "ωB97M-V in C-PCM": 62.7}], "agreement": {"margin": 4.0, "all methods": {"on_each_member's_sign": {"agree": 7, "disagree": 0}, "on_each_pair's_order": {"agree": 11, "disagree": 3, "too_close_to_tell": 7}}, "PBE0-D3(BJ) against ωB97M-V": {"on_each_member's_sign": {"agree": 7, "disagree": 0}, "on_each_pair's_order": {"agree": 18, "disagree": 1, "too_close_to_tell": 2}, "mean_difference": -2.11, "mean_absolute_difference_as_percent_of_the_mean_size": 9.0, "mean_absolute_difference_in_changes_between_members_as_percent_of_their_mean_size": 46.5}, "r²SCAN-D4 against ωB97M-V": {"on_each_member's_sign": {"agree": 7, "disagree": 0}, "on_each_pair's_order": {"agree": 17, "disagree": 1, "too_close_to_tell": 3}, "mean_difference": -13.0, "mean_absolute_difference_as_percent_of_the_mean_size": 19.5, "mean_absolute_difference_in_changes_between_members_as_percent_of_their_mean_size": 62.8}, "LC-ωPBE-D3(BJ) against ωB97M-V": {"on_each_member's_sign": {"agree": 7, "disagree": 0}, "on_each_pair's_order": {"agree": 19, "disagree": 0, "too_close_to_tell": 2}, "mean_difference": 18.4, "mean_absolute_difference_as_percent_of_the_mean_size": 27.7, "mean_absolute_difference_in_changes_between_members_as_percent_of_their_mean_size": 15.7}, "ωB97M-V in C-PCM against ωB97M-V": {"on_each_member's_sign": {"agree": 7, "disagree": 0}, "on_each_pair's_order": {"agree": 14, "disagree": 1, "too_close_to_tell": 6}, "mean_difference": 7.54, "mean_absolute_difference_as_percent_of_the_mean_size": 14.3, "mean_absolute_difference_in_changes_between_members_as_percent_of_their_mean_size": 47.6}, "CCSD(T) against ωB97M-V": {"on_each_member's_sign": {"agree": 6, "disagree": 0}, "on_each_pair's_order": {"agree": 11, "disagree": 0, "too_close_to_tell": 4}, "mean_difference": 7.17, "mean_absolute_difference_as_percent_of_the_mean_size": 10.3, "mean_absolute_difference_in_changes_between_members_as_percent_of_their_mean_size": 29.7}}}, {"quantity": "the path's highest free energy above the separate reactants at 25 °C, in kJ/mol", "methods_and_checks": ["Each cluster is a free molecule, whose name gives the bond that breaks after a dash, or as atoms 1 and 2 of its SMILES, and one step's rate isn't a film's etch rate. The functionals' values are def2-TZVPD single points by PySCF 2.15.1, in SMD water unless another continuum is named, on B3LYP-D4's structures, which a learned potential proposed, and with B3LYP-D4's vibrations. Any CCSD(T) is Psi4 1.11's DLPNO, with MP2's correction to the basis limit and ωB97M-V's solvation. The separate reactants are the cluster alone, and the etchant with its waters, each at 1 mol/L but for water, which is pure. Every method's barrier is along the path whose top is the lowest found by ωB97M-V, though it may start from a minimum beside that path, and every method's highest free energy is on that same path, which needn't be the lowest by the other methods. These calculations missed their check against measurements. ωB97M-V's barriers are 13 kJ/mol (17%) off on average for molecules in water, and order 49 of 53 clearly different pairs rightly, but its differences are about as far off as the measured ones are large. Against films' etch rates it's 27 kJ/mol (30%) off for Si, Ge and their compounds, and 44 (54%) too low for metals' oxides. It orders only 24 of 35 clear pairs of films rightly, and wrongly makes nitride faster than silica in dilute HF, and Ge slower than Si in H₂O₂.", {"for": ["OH⁻"], "about": "Water's own path also runs in such a bath, so a barrier above water's doesn't mean that this etchant slows the step."}, {"for": ["H₂O₂, as an oxidant", "peracetic acid, as an oxidant"], "about": "In our oxidations by peroxides, ωB97M-V is on average 14 kJ/mol (about 12% of the barrier) above CCSD(T) at 100 highest saddles whose O–O is over 1.7 Å, by up to 49, but on average level with it at 292 shorter ones. So a barrier with a long O–O is probably too high, and its choice between two mechanisms with unlike O–O lengths is unreliable."}, {"for": ["H₂O₂, as an oxidant", "peracetic acid, as an oxidant"], "about": "The products' complex is the lowest oxidised form that was found, which may lie further steps beyond the last saddle."}], "members": [{"member": "water", "ωB97M-V": 86.1, "PBE0-D3(BJ)": 83.6, "r²SCAN-D4": 74.8, "LC-ωPBE-D3(BJ)": 100.8, "CCSD(T)": 101.1, "ωB97M-V in C-PCM": 101.6}, {"member": "OH⁻", "ωB97M-V": 42.5, "PBE0-D3(BJ)": 47.4, "r²SCAN-D4": 40.4, "LC-ωPBE-D3(BJ)": 49.1, "CCSD(T)": 49.4, "ωB97M-V in C-PCM": 43.3}, {"member": "HF", "ωB97M-V": 92.3, "PBE0-D3(BJ)": 94.8, "r²SCAN-D4": 84.0, "LC-ωPBE-D3(BJ)": 111.9, "CCSD(T)": 99.1, "ωB97M-V in C-PCM": 104.2}, {"member": "F⁻", "ωB97M-V": 40.5, "PBE0-D3(BJ)": 48.8, "r²SCAN-D4": 34.2, "LC-ωPBE-D3(BJ)": 66.5, "CCSD(T)": 52.8, "ωB97M-V in C-PCM": 35.9}, {"member": "HF₂⁻", "ωB97M-V": 45.2, "PBE0-D3(BJ)": 54.2, "r²SCAN-D4": 33.0, "LC-ωPBE-D3(BJ)": 71.8, "CCSD(T)": 61.6, "ωB97M-V in C-PCM": 51.1}, {"member": "H₂O₂, as an oxidant", "ωB97M-V": 58.5, "PBE0-D3(BJ)": 45.1, "r²SCAN-D4": 25.2, "LC-ωPBE-D3(BJ)": 75.9, "CCSD(T)": 61.0, "ωB97M-V in C-PCM": 68.8}, {"member": "peracetic acid, as an oxidant", "ωB97M-V": 47.3, "PBE0-D3(BJ)": 34.7, "r²SCAN-D4": 23.5, "LC-ωPBE-D3(BJ)": 63.0, "ωB97M-V in C-PCM": 62.7}], "agreement": {"margin": 4.0, "all methods": {"on_each_member's_sign": {"agree": 7, "disagree": 0}, "on_each_pair's_order": {"agree": 10, "disagree": 8, "too_close_to_tell": 3}}, "PBE0-D3(BJ) against ωB97M-V": {"on_each_member's_sign": {"agree": 7, "disagree": 0}, "on_each_pair's_order": {"agree": 13, "disagree": 3, "too_close_to_tell": 5}, "mean_difference": -0.543, "mean_absolute_difference_as_percent_of_the_mean_size": 12.9, "mean_absolute_difference_in_changes_between_members_as_percent_of_their_mean_size": 45.5}, "r²SCAN-D4 against ωB97M-V": {"on_each_member's_sign": {"agree": 7, "disagree": 0}, "on_each_pair's_order": {"agree": 11, "disagree": 5, "too_close_to_tell": 5}, "mean_difference": -13.9, "mean_absolute_difference_as_percent_of_the_mean_size": 23.6, "mean_absolute_difference_in_changes_between_members_as_percent_of_their_mean_size": 51.8}, "LC-ωPBE-D3(BJ) against ωB97M-V": {"on_each_member's_sign": {"agree": 7, "disagree": 0}, "on_each_pair's_order": {"agree": 17, "disagree": 0, "too_close_to_tell": 4}, "mean_difference": 18.1, "mean_absolute_difference_as_percent_of_the_mean_size": 30.7, "mean_absolute_difference_in_changes_between_members_as_percent_of_their_mean_size": 33.8}, "ωB97M-V in C-PCM against ωB97M-V": {"on_each_member's_sign": {"agree": 7, "disagree": 0}, "on_each_pair's_order": {"agree": 17, "disagree": 0, "too_close_to_tell": 4}, "mean_difference": 7.89, "mean_absolute_difference_as_percent_of_the_mean_size": 15.6, "mean_absolute_difference_in_changes_between_members_as_percent_of_their_mean_size": 37.3}, "CCSD(T) against ωB97M-V": {"on_each_member's_sign": {"agree": 6, "disagree": 0}, "on_each_pair's_order": {"agree": 11, "disagree": 0, "too_close_to_tell": 4}, "mean_difference": 9.98, "mean_absolute_difference_as_percent_of_the_mean_size": 16.4, "mean_absolute_difference_in_changes_between_members_as_percent_of_their_mean_size": 24.7}}}, {"quantity": "the free energy of the whole reaction with the neutral reagent, between separate molecules with no explicit water at 25 °C, in kJ/mol", "methods_and_checks": ["Each cluster is a free molecule, whose name gives the bond that breaks after a dash, or as atoms 1 and 2 of its SMILES, and one step's rate isn't a film's etch rate. The functionals' values are def2-TZVPD single points by PySCF 2.15.1, in SMD water unless another continuum is named, on B3LYP-D4's structures, which a learned potential proposed, and with B3LYP-D4's vibrations. Any CCSD(T) is Psi4 1.11's DLPNO, with MP2's correction to the basis limit and ωB97M-V's solvation. The separate reactants are the cluster alone, and the etchant with its waters, each at 1 mol/L but for water, which is pure.", "Against eight measured equilibria, ωB97M-V's net reactions are 28 kJ/mol (109%) too favourable for the four in which HF replaces a borate's OH, and 6 (47%) off on average for the rest.", {"for": ["HF"], "about": "Against the NBS tables (Wagman et al., J. Phys. Chem. Ref. Data 11, Suppl. 2, 1982), ωB97M-V in SMD hydrates a lone HF 14 kJ/mol (43%) too weakly, and a water 4 kJ/mol (16%) too strongly, which by itself makes the side with HF too high."}], "members": [{"member": "water", "ωB97M-V": -117.0, "PBE0-D3(BJ)": -99.9, "r²SCAN-D4": -115.4, "LC-ωPBE-D3(BJ)": -103.7, "CCSD(T)": -117.1, "ωB97M-V in C-PCM": -121.8}, {"member": "HF", "ωB97M-V": -128.7, "PBE0-D3(BJ)": -110.7, "r²SCAN-D4": -130.2, "LC-ωPBE-D3(BJ)": -113.2, "CCSD(T)": -131.5, "ωB97M-V in C-PCM": -131.1}, {"member": "H₂O₂, as an oxidant", "ωB97M-V": -524.6, "PBE0-D3(BJ)": -501.7, "r²SCAN-D4": -517.0, "LC-ωPBE-D3(BJ)": -514.8, "CCSD(T)": -538.4, "ωB97M-V in C-PCM": -527.4}, {"member": "peracetic acid, as an oxidant", "ωB97M-V": -528.0, "PBE0-D3(BJ)": -502.7, "r²SCAN-D4": -510.8, "LC-ωPBE-D3(BJ)": -519.2, "CCSD(T)": -539.1, "ωB97M-V in C-PCM": -528.8}], "agreement": {"margin": 4.0, "all methods": {"on_each_member's_sign": {"agree": 4, "disagree": 0}, "on_each_pair's_order": {"agree": 5, "disagree": 1}}, "PBE0-D3(BJ) against ωB97M-V": {"on_each_member's_sign": {"agree": 4, "disagree": 0}, "on_each_pair's_order": {"agree": 5, "disagree": 0, "too_close_to_tell": 1}, "mean_difference": 20.8, "mean_absolute_difference_as_percent_of_the_mean_size": 6.4, "mean_absolute_difference_in_changes_between_members_as_percent_of_their_mean_size": 1.8}, "r²SCAN-D4 against ωB97M-V": {"on_each_member's_sign": {"agree": 4, "disagree": 0}, "on_each_pair's_order": {"agree": 5, "disagree": 0, "too_close_to_tell": 1}, "mean_difference": 6.23, "mean_absolute_difference_as_percent_of_the_mean_size": 2.1, "mean_absolute_difference_in_changes_between_members_as_percent_of_their_mean_size": 3.8}, "LC-ωPBE-D3(BJ) against ωB97M-V": {"on_each_member's_sign": {"agree": 4, "disagree": 0}, "on_each_pair's_order": {"agree": 5, "disagree": 0, "too_close_to_tell": 1}, "mean_difference": 11.9, "mean_absolute_difference_as_percent_of_the_mean_size": 3.7, "mean_absolute_difference_in_changes_between_members_as_percent_of_their_mean_size": 1.4}, "CCSD(T) against ωB97M-V": {"on_each_member's_sign": {"agree": 4, "disagree": 0}, "on_each_pair's_order": {"agree": 5, "disagree": 0, "too_close_to_tell": 1}, "mean_difference": -6.95, "mean_absolute_difference_as_percent_of_the_mean_size": 2.1, "mean_absolute_difference_in_changes_between_members_as_percent_of_their_mean_size": 3.0}, "ωB97M-V in C-PCM against ωB97M-V": {"on_each_member's_sign": {"agree": 4, "disagree": 0}, "on_each_pair's_order": {"agree": 5, "disagree": 0, "too_close_to_tell": 1}, "mean_difference": -2.7, "mean_absolute_difference_as_percent_of_the_mean_size": 0.8, "mean_absolute_difference_in_changes_between_members_as_percent_of_their_mean_size": 0.8}}}]}